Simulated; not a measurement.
{"formula": "Zr4Co4Ge7", "space_group": "I4/mmm", "property": "surface energy and work function", "of": {"face": "(1 0 0)", "terminations": ["Zr2Ge6, with Ge at 1.23 Å beneath it as cut", "Ge, with 2 Zr at 0.60 Å beneath it as cut"]}, "method": {"name": "r²SCAN on a slab", "program": "dft"}, "notes": ["The cut breaks 14.5 Zr–Ge (2.73 to 2.90 Å), 11.6 Co–Ge (2.45 to 2.47 Å), 11.6 Zr–Zr (3.28 to 3.66 Å), 5.8 Zr–Co (3.11 Å) and 1.4 Ge–Ge (2.46 Å) bonds per nm², for the two new faces together.", "The slab's two sides differ, so its energy and stress are their means, and any pair of numbers is in the order of the terminations.", "The slab is bare and stoichiometric. A learned potential (PET-OMat) chose its cut and starting positions, from which r²SCAN relaxed it, with its middle held."], "caution": "Some of these results are doubtful; see the notes after them.", "values": {"mean_surface_energy_J_per_m2": null, "work_function_eV": null}, "structure": {"cell": {"a": 13.169, "c": 5.237}, "sites": [["Zr", "8h", 0.361, 0.361, 0], ["Zr", "8i", 0.1967, 0, 0], ["Co", "16k", 0.1477, 0.6477, 0.25], ["Ge", "4e", 0, 0, 0.2503], ["Ge", "8h", 0.2082, 0.2082, 0], ["Ge", "8i", 0.4065, 0, 0], ["Ge", "8j", 0.2069, 0.5, 0]], "relaxed_in": "r²SCAN", "starting_structure": "a calculated one from the Materials Project", "slab": {"atoms": 60, "thickness_A": 13.2, "surface_cell": {"a": 5.24, "b": 13.17, "gamma": 90.0}}}, "ground_state": {"method": "r²SCAN", "program": "dft", "energy_above_hull_meV_per_atom": 0, "magnetic_order": "antiferromagnetic"}, "notes_on_the_results": {"notes": ["Those differ slightly, which adds to the error of any difference between the runs, and can by itself fail a check.", "The slab, or the cell that it's set against, may not have kept the crystal's state of spins and orbitals. So its figures are unreliable, and none is given as a value.", "The remaining notes are on the crystal's structure and ground state.", "DFT often gives a metal weak moments that the real one lacks, so this one's may not be real."], "on_the_method": {"known_error": "None applies, since it gives no value."}}, "run_times": {"this_property": ["The learned potential PET-OMat, first guess at the structure, which DFT may not use (30 atoms): 7 s on 4 vCPUs (AMD EPYC).", "The learned potential PET-OMat, screening and relaxations of candidate slabs, 3 runs (at most 96 atoms): from 51 s to 91 s (both of those: 1 face) on 16 vCPUs, summing to 3.5 min.", "r²SCAN relaxation in a fixed cell, with its SCF unconverged (60 atoms, 21 k-points, spin-polarised, cell with vacuum, 3 steps): 2.6 h on 16 vCPUs (Intel Xeon).", "r²SCAN relaxation in a fixed cell (60 atoms, 21 k-points, spin-polarised, cell with vacuum, 7 steps): 4.4 h on 32 vCPUs (Intel Xeon).", "r²SCAN single point, 9 runs (spin-polarised): from 7.3 min (30 atoms, 504 k-points) to 39 min (90 atoms, 36 k-points, cell with vacuum) on 16 vCPUs (Intel Xeon), summing to 2.9 h.", "r²SCAN relaxation in a fixed cell, 3 runs (spin-polarised, cell with vacuum): from 11 min (60 atoms, 28 k-points, 7 steps) to 37 min (60 atoms, 28 k-points, 6 steps) on 16 vCPUs (Intel Xeon), summing to 66 min.", "r²SCAN relaxation in a fixed cell, 2 runs (90 atoms, 16 k-points, spin-polarised, cell with vacuum, 7 steps): 26 to 70 min each on 32 vCPUs (Intel Xeon).", "Together these used 297 vCPU-hours.", "These runs were for 6 cuts of its faces together."]}}